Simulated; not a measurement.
{"formula": "YMnTeO6", "space_group": "C2/c", "property": "effective masses", "method": {"name": "r²SCAN+U without spin–orbit coupling or phonons, as the bare bands' conductivity masses, averaged over each edge's carriers at 300 K", "program": "The DFT code and BoltzTraP2 26.3.1"}, "notes": ["A carrier's mass is the harmonic mean over directions.", "The distance to the next band is the least at one k-point, among the states within 0.1 eV of the edge.", "The moments are held in their order, which a real crystal may have lost at 300 K. Another order, even of nearly the same energy, can halve or double a heavy mass.", "Values are capped at 50 mₑ. A heavier mass is only rough, and the interpolation's noise can make it far too light.", "These masses can depend strongly on the U, and with the same U two codes differed by a quarter in one of our tests. Real carriers in such a crystal may hop as small polarons, which are left out.", "The remaining notes are on the crystal's structure and ground state.", "In our tests on oxides, the gap in r²SCAN with a U missed measured ones by 0.5 eV on average, and was about as often too wide as too narrow.", "r²SCAN+U can choose the wrong magnetic order, or give one to a crystal that really has none.", "With a U, an order of the d orbitals can distort a crystal far more than it really does."], "caution": "Some of these results are doubtful; see the notes after them.", "structure": {"cell": {"a": 5.283, "b": 8.736, "c": 9.715, "beta": 91.46}, "sites": [["Y", "4a", 0, 0, 0], ["Mn", "4e", 0, 0.3294, 0.25], ["Te", "4e", 0, 0.6665, 0.25], ["O", "8f", 0.1361, 0.4978, 0.3592], ["O", "8f", 0.1565, 0.1881, 0.8679], ["O", "8f", 0.1889, 0.1737, 0.3541]], "relaxed_in": "r²SCAN+U (U = 1.7 eV on Mn)", "starting_structure": "a calculated one from the Open Quantum Materials Database"}, "values": {"electron_mass_mₑ": 16, "electron_masses_by_direction_mₑ": {"along b": 7.5, "at 18° from [101]": 25, "at 15° from [10−1]": "over 50"}, "electron_density_of_states_mass_mₑ": 15, "effective_density_of_conduction_states_at_300_K_per_cm3": 1.5e+21, "distance_to_the_next_conduction_band_of_its_spin_eV": 0.0, "hole_mass_mₑ": 16, "hole_masses_by_direction_mₑ": {"at 3° from a": 5.7, "at 3° from the normal to the ab plane": "over 50", "along b": "over 50"}, "hole_density_of_states_mass_mₑ": 16, "effective_density_of_valence_states_at_300_K_per_cm3": 1.6e+21, "distance_to_the_next_valence_band_of_its_spin_eV": 0.0}, "ground_state": {"method": "r²SCAN+U", "program": "dft", "energy_above_hull_meV_per_atom": 0, "magnetic_order": "antiferromagnetic"}, "notes_on_the_results": {"notes": ["Electrons: 7.45 mₑ along b, 25.2 at 18° from [101] and 120 at 15° from [10−1], with a harmonic mean of 16.5. Their density-of-states mass, with all bands and valleys, is 15.0 mₑ. At the edge's own wavevector, the next band of its spin lies 0.05 eV higher. Among the states within 0.1 eV of the edge, that vertical distance falls to zero.", "Holes: 5.72 mₑ at 3° from a, 85 at 3° from the normal to the ab plane and 150 along b, with a harmonic mean of 15.5. Their density-of-states mass, with all bands and valleys, is 16.0 mₑ. At the edge's own wavevector, the next band of its spin lies 0.04 eV lower. Among the states within 0.1 eV of the edge, that vertical distance falls to zero.", "The gap of these bands, 1.62 eV, is well under HSE06's, 3.20, but HSE06 can overstate the gaps of such compounds, so either may be the nearer.", "The magnetic cell is twice as large as the crystal's primitive cell. That folds the bands, so the next band can be the same one, brought from another wavevector.", "The remaining notes are on the crystal's structure and ground state.", "The crystal's relaxation began in space group P-31c with 18 atoms in the primitive cell, and didn't keep that symmetry."], "on_the_method": {"known_error": "We have no test on magnets or on bands as narrow as its electrons' and holes', whose masses depend strongly on the functional and the U, and whose real carriers often hop as small polarons."}}, "run_times": {"this_property": ["r²SCAN+U single point with band energies, 5 runs (36 atoms, 90 k-points, spin-polarised): from 34 s (bands at 2 k-points) to 2.9 min (bands at 320 k-points) on 16 vCPUs (AMD EPYC), summing to 8.8 min.", "BoltzTraP2, band interpolation and Boltzmann transport (36 atoms, 8 bands, 221 irreducible k-points): 4 s on 4 vCPUs (Intel Xeon).", "Together these used 2.4 vCPU-hours."]}}